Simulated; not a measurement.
{"formula": "AgScGeS3", "space_group": "Pnma", "property": "refractive index and optical absorption", "method": {"name": "r²SCAN by independent particles, moved to HSE06's gap, without excitons, local fields, phonons or spin–orbit coupling", "program": "dft", "known_error": "In our tests on 54 crystals with direct gaps over 1.2 eV, it missed the refractive index measured below the gap by 3% on average, while Abbe numbers were about a quarter too high, and absorption near the edge was often only half the measured."}, "notes": ["The onsets share the error of HSE06's gap. In our tests on 80 compounds of Cu or Ag, HSE06 missed the measured gap by 0.35 eV on average, and was usually too narrow.", "Coordinates of k are in the reciprocal axes of the conventional cell.", "The remaining notes are on the crystal's structure and ground state.", "r²SCAN puts Cu's and Ag's filled d levels too high, so such a compound's gap is typically 0.6 to 1.1 eV too narrow, and can close."], "caution": "Some of these results are doubtful; see the notes after them.", "structure": {"cell": {"a": 11.593, "b": 3.587, "c": 12.052}, "sites": [["Ag", "4c", 0.1802, 0.25, 0.0836], ["Sc", "4c", 0.487, 0.25, 0.8589], ["Ge", "4c", 0.331, 0.25, 0.3963], ["S", "4c", 0.007, 0.25, 0.1999], ["S", "4c", 0.2604, 0.25, 0.7948], ["S", "4c", 0.3906, 0.25, 0.05]], "relaxed_in": "r²SCAN", "starting_structure": "a calculated one from the Open Quantum Materials Database"}, "values": {"refractive_index_at_long_wavelengths": 2.92, "electronic_permittivity": 8.55, "refractive_index_at_589_nm": 3.5, "refractive_index_at_589_nm_by_polarisation": {"along a": 3.22, "along b": 3.39, "along c": 3.85}, "birefringence_at_long_wavelengths": 0.188, "birefringence_at_589_nm": 0.623, "abbe_number": null, "onset_of_direct_absorption_at_1_per_μm_eV": 2.08, "onset_above_band_gap_eV": 0.39, "onset_of_direct_absorption_at_10_per_μm_eV": 2.37, "direct_absorption_at_589_nm_per_μm": 1.3, "efficiency_of_an_ideal_solar_cell_0.5_μm_thick_by_direct_absorption_percent": 19.4}, "ground_state": {"method": "r²SCAN", "program": "dft", "energy_above_hull_meV_per_atom": 83, "magnetic_order": "none"}, "notes_on_the_results": {"notes": ["Every transition is moved up by 0.50 eV, which makes the least direct gap 1.79 eV, as in HSE06. The band gap in HSE06 is 1.69 eV, and without phonons nothing is absorbed between the two.", "The transition across r²SCAN's least direct gap, at a point near k = (0.22, 0, 0), is weak: its Kane energy 2|p|²/m is 0.21 eV, as a mean over polarisations (0.00 along a, 0.00 along b and 0.64 along c). The first transition at that point whose mean Kane energy is 1 eV or more lies 0.51 eV higher.", "Some polarisation reaches 1 per μm at 1.83 eV, and at 2.30 eV all of them do, a spread of 0.47 eV. By axis, it is first reached at 2.21 eV along a, 2.30 eV along b and 1.83 eV along c.", "Up to 9 eV, the mean ε₂, smoothed by 0.1 eV, has a peak of 10 at 5.2 eV.", "Light of 589 nm lies above the direct gap, so the index there is the real part of a complex one, which we haven't tested and which can change fast with the wavelength. The mean index rises by 0.4146 from 656 to 486 nm, for an Abbe number of 6.0, which doesn't count, since the crystal absorbs at or near those wavelengths.", "Sunlight (AM1.5G) offers 22.6 mA/cm² above the band gap of 1.69 eV, of which a film 500 nm thick on a mirror, with no reflection at its front, absorbs 15.2 by direct transitions. With only the radiative loss of a perfect absorber with that gap, a film's efficiency would be 19.4%."]}, "run_times": {"this_property": ["HSE06 single point with band energies (24 atoms, 32 k-points, bands at 3 k-points): 39 s on 32 vCPUs (Intel Xeon).", "r²SCAN single point with independent-particle optics (24 atoms, 32 k-points, 239 bands, k·p interpolation between the k-points): 2.5 min on 4 vCPUs (Intel Xeon).", "r²SCAN single point with independent-particle optics (24 atoms, 32 k-points, 1 k-point for the optics, 54 empty bands): 49 s on 4 vCPUs (Intel Xeon).", "Together these used 34 vCPU-minutes."]}}